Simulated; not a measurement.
{"formula": "K2Cr2O7", "space_group": "C2/c", "property": "band gap", "method": {"name": "HSE06, without phonons or spin–orbit coupling, but for the values that name the coupling", "program": "dft", "known_error": "We have no test on chromates, and in our tests on 35 oxides of other early transition metals with wide gaps, HSE06 lay 1.0 eV above the measured edge of absorption on average."}, "notes": ["The chromate ion also absorbs light below this gap, by an excitation within the ion, so the gap is no edge of absorption.", "HSE06's band edges were sought on its k-mesh, at points where the ground state's bands lie at or near their edges, and where its own levels pointed to a narrower gap. So a place that symmetry doesn't fix is usually taken from those bands, and is only rough.", "Coordinates of k are in the reciprocal axes of the conventional cell."], "values": {"band_gap_eV": 4.23, "gap_type": "direct", "valence_top_at": "near k = (0, 0.5, 0)", "conduction_bottom_at": "near k = (0, 0.5, 0)", "least_direct_gap_eV": 4.23, "band_gap_with_spin_orbit_eV": 4.23}, "structure": {"cell": {"a": 12.976, "b": 7.369, "c": 7.426, "beta": 91.89}, "sites": [["K", "8f", 0.146, 0.1447, 0.3624], ["Cr", "8f", 0.1033, 0.3264, 0.8684], ["O", "4e", 0, 0.5664, 0.25], ["O", "8f", 0.059, 0.1952, 0.022], ["O", "8f", 0.165, 0.2034, 0.7285], ["O", "8f", 0.1774, 0.5203, 0.4541]], "relaxed_in": "r²SCAN", "starting_structure": "a measured one from the Crystallography Open Database"}, "ground_state": {"method": "r²SCAN", "program": "dft", "energy_above_hull_meV_per_atom": 0, "band_gap_eV": 3.03, "magnetic_order": "none"}, "notes_on_the_results": {"notes": ["The valence bands are as high at the zone-boundary point k = (0.5, 0.5, 0), to within 0.01 eV.", "Spin–orbit coupling doesn't change the gap in r²SCAN on this structure, and so is taken not to change HSE06's."]}, "run_times": {"this_property": ["HSE06 single point with band energies (22 atoms, 18 k-points, bands at 6 k-points): 19 s on 16 vCPUs (AMD EPYC).", "r²SCAN+SOC single point with band energies (22 atoms, 3×3×3 k-mesh, with a search for the band edges over many further k-points): 12 s on 16 vCPUs (AMD EPYC).", "Together these used 8.3 vCPU-minutes.", "Of these, the runs added for a study of the band edges with spin–orbit coupling (methods run: r²SCAN+SOC) used 3.2 vCPU-minutes.", "A calculation may also rest on runs that weren't added for it."]}}